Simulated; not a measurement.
{"formula": "HgCd2Te3", "space_group": "Cmc2_1", "property": "point defect", "of": {"defect": "N on Te's site", "site": ["Te", "8b", 0.1669, 0.3338, 0.8723]}, "method": {"name": "r²SCAN+rVV10 supercell at one k-point, searched from several starting structures in PBEsol, corrected for its size, and set against HSE06's band edges", "program": "VASP 6.6.1, with our DFT code for the band edges and the permittivity, and pydefect 0.10.1 for the correction", "known_error": "Twenty-four acceptors' levels were 0.26 eV from measured ones on average, and mostly too deep; formation energies were 0.5 eV off for Schottky and Frenkel pairs, nearly all in halides, and a like calculation of neutral oxygen vacancies was 0.8 eV off."}, "notes": ["Charges from +1 to −1 were calculated, in a supercell of 48 atoms whose images lie 11.0 Å apart. There, at one mean-value k-point, away from Γ, VASP relaxed eleven defect structures with PBEsol, and then, with r²SCAN+rVV10, the best at each charge that the defect held. A relaxation stops, often at its first step in the second functional, once it is predicted to gain under 4 meV more in the first or 8 meV in the second, and that gain is counted. One that runs out of steps may have up to 50 meV left. The size correction (after Kumagai and Oba) uses a static permittivity of 12.5 to 13.5 by axis. Of two sites it is on the one that is lowest at a charge of −1, by 0.14 eV in PBEsol. Its other charges were started only there, and on another site its levels may differ.", "N₂ is taken as no richer than at 1000 K and 1 bar, and all else is at 0 K.", "Only the nearest neighbours are listed, so longer bonds may be left out.", "The remaining notes are on the crystal's structure and ground state.", "The ground state's two gaps alone don't show whether spin–orbit coupling has inverted the bands.", "Without spin–orbit coupling, a narrow gap in r²SCAN+rVV10 of a compound of Sb, Te, Hg or Tl can be too wide as well as too narrow.", "With spin–orbit coupling a gap in r²SCAN+rVV10 is usually too narrow, unless the bands are inverted, so it needn't be nearer the real one than the gap without."], "caution": "Some of these results are doubtful; see the notes after them.", "structure": {"cell": {"a": 13.802, "b": 7.971, "c": 7.563}, "sites": [["Hg", "4a", 0, 0.1668, 0], ["Cd", "8b", 0.1669, 0.3333, 0.4988], ["Te", "4a", 0, 0.167, 0.374], ["Te", "8b", 0.1669, 0.3338, 0.8723]], "relaxed_in": "r²SCAN+rVV10", "starting_structure": "a calculated one from the Open Quantum Materials Database"}, "values": {"host_band_gap_eV": 1.06, "stable_charges": [0, -1], "transition_levels": [{"charges": "0/-1", "above_valence_band_eV": 0.04, "below_conduction_band_eV": 1.02, "kind": "shallow acceptor"}], "formation_energy_with_fermi_level_at_valence_band_top_eV": {"+1": 4.69, "0": 4.15, "-1": 4.19}, "formation_energy_with_fermi_level_in_mid_gap_eV": 3.66, "growth_for_these_energies": {"favours_the_defect": "most", "chemical_potentials_from_elements_at_0_K_eV": {"N": -1.03, "Te": -0.32}, "in_equilibrium_with": ["the phases into which the crystal would decompose, in its place", "elemental Hg", "N₂ gas at 1000 K and 1 bar", "solid HgTe from the Materials Project"]}}, "ground_state": {"method": "r²SCAN+rVV10", "program": "our DFT code", "energy_above_hull_meV_per_atom": 8, "magnetic_order": "none"}, "notes_on_the_results": {"notes": ["Aligned by the mean electrostatic potential, HSE06's valence-band top lies 0.21 eV below r²SCAN+rVV10's, and its conduction-band bottom 0.20 eV above r²SCAN+rVV10's, whose gap is 0.65 eV with the supercell's settings. These values leave out spin–orbit coupling, which narrows the ground state's gap by 0.25 eV. Unless it is said below, a deep level stays put while those edges move, so its depth changes by that edge's shift.", "The level (0/−1) is shallow: no deeper state of its hole was found by a search that began in PBEsol, and a hydrogen-like model with a calculated band mass of 0.46 free-electron masses binds it by roughly 0.038 eV. No positive state was found to be stable in the gap (though the crossing (+1/−1) lies only 0.25 eV inside the valence band).", "At a charge of −1, it has 1 Hg at 2.20 Å and 3 Cd at 2.20 Å, where Te had 3 Cd at 2.82 Å and 1 Hg at 2.83 Å.", "At a charge of +1 it or the atoms near it can rearrange, but the best such structure that was found misses being stable by 0.54 eV where it comes nearest: it has 1 Te at 2.16 Å, 2 Cd at 2.25 Å and 1 Hg at 2.27 Å, where Te had 3 Cd at 2.82 Å and 1 Hg at 2.83 Å (of which 1 Cd is now 4.81 Å away), and lies 1.5 Å off the site, and one Te atom has moved 1.1 Å towards the defect's site.", "These energies put the crystal 8 meV per atom above its competing phases of other formulas, which is within the functional's error, so it is taken as level with them, which narrows the chemical potentials' range or fixes them.", "Another form of this crystal is 4 meV per atom lower, so this one may be unstable to a distortion that this supercell can't hold."]}, "run_times": {"this_property": ["Our DFT code, r²SCAN single point, 2 runs (12 atoms): 16 s (3×3×3 k-mesh) and 32 s (90 k-points) on 4 vCPUs (AMD EPYC).", "Our DFT code, r²SCAN single point with band energies (12 atoms, 60 k-points, bands at 70 k-points): 29 s on 16 vCPUs (AMD EPYC).", "Our DFT code, r²SCAN single point with band energies (12 atoms, 60 k-points, bands at 4 k-points): 26 s on 4 vCPUs (AMD EPYC).", "Our DFT code, HSE06 single point (12 atoms, 36 k-points): 2.9 min on 16 vCPUs (AMD EPYC).", "Our DFT code, r²SCAN single point with band energies (12 atoms, 60 k-points, bands at 4 k-points): 28 s on 4 vCPUs (AMD EPYC).", "Our DFT code, r²SCAN DFPT Γ-point phonons, permittivity and Born charges with their ground state (12 atoms, 90 k-points, further k-points of its own for the field's response): 3.2 min on 16 vCPUs (AMD EPYC).", "pydefect, finite-size charge corrections, 10 runs: 2 to 3 s each on 4 vCPUs, summing to 21 s.", "Its runs, timed or not, include those on the perfect crystal, and any on an element, but not those behind its hull of competing phases."]}}